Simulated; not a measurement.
{"formula": "CeCdAsO", "space_group": "P4/nmm", "property": "relaxed structure and formation energy", "method": {"name": "r²SCAN", "program": "dft", "known_error": "On compounds other than oxides and halides in our tests, it missed measured formation enthalpies by 0.06 eV per atom and volumes by 1.6% on average."}, "notes": ["A learned potential took the relaxation's first steps, and DFT finished it. No distortion of lower symmetry was looked for, except any that an order of spins or orbitals brings, so the crystal may be unstable against one.", "The hull is built from a list of measured and predicted phases of these elements, in the same method. Most of those were relaxed by a learned potential and then loosely by DFT, which in a few left the potential's cell as it was.", "The formation energy is relative to fcc Ce, hcp Cd, black As (not its usual form) and O₂ molecules.", "Our list of phases has no other structure of this formula, so none was compared.", "r²SCAN leaves the 4f electron of trivalent Ce at the Fermi level, which can make an insulator a metal. A partly filled 4f shell has several states in r²SCAN, and a calculation can end in one that is up to 0.1 eV per atom above the lowest.", "Its gap is called direct or indirect in the zone of the magnetic cell, which is twice as large as the crystal's primitive cell and folds its bands.", "Beside the open 4f shell of trivalent Ce, Eu or Yb, the gap in r²SCAN usually opens at the 4f levels, and was 4 to 8 times too narrow in our tests on five oxides.", "r²SCAN can choose the wrong magnetic order, or give one to a crystal that really has none.", "The moment on Ce is the spin alone, without the orbital moment, which opposes the spin and is usually larger."], "caution": "Some of these results are doubtful; see the notes after them.", "structure": {"origin_choice": 2, "cell": {"a": 4.194, "c": 9.238}, "sites": [["Ce", "2c", 0.25, 0.25, 0.3769], ["Cd", "2a", 0.75, 0.25, 0], ["As", "2c", 0.25, 0.25, 0.8061], ["O", "2b", 0.75, 0.25, 0.5]], "relaxed_in": "r²SCAN", "before_relaxation": {"source": "a measured one from the Crystallography Open Database", "space_group": "P4/nmm", "origin_choice": 2, "cell": {"a": 4.185, "c": 9.159}, "sites": [["Ce", "2c", 0.25, 0.25, 0.3761], ["Cd", "2a", 0.75, 0.25, 0], ["As", "2c", 0.25, 0.25, 0.8049], ["O", "2b", 0.75, 0.25, 0.5]]}}, "values": {"formation_energy_eV_per_atom": -1.952, "energy_above_hull_meV_per_atom": 0, "cohesive_energy_eV_per_atom": 4.64, "band_gap_eV": 0.61, "gap_is_direct": false, "least_direct_gap_eV": 0.63, "density_g_per_cm3": 7.02, "volume_Å3_per_atom": 20.32, "magnetic_order": "antiferromagnetic", "kind_of_order_is_decided_in_this_method": false, "net_moment_μB_per_formula_unit": 0.0, "dimensions_of_bonding": 3, "is_polar": false, "nearest_neighbours_Å": {"Ce–O": 2.39, "Cd–As": 2.76}, "neighbours": {"Ce": "4 O at 2.39 Å and 4 As at 3.41 Å [1 more As at 3.97 Å]", "Cd": "4 As at 2.76 Å and 4 Cd at 2.97 Å [CdAs₄ tetrahedron, angles 99 to 115°]", "As": "4 Cd at 2.76 Å and 4 Ce at 3.41 Å", "O": "4 Ce at 2.39 Å"}, "shortest_distances_of_other_pairs_Å": {"Ce–Ce": 3.74}, "lowest_mixture_of_other_formulas": [{"formula": "CeCd3As3", "space_group": "Ama2", "share_of_atoms": 0.51, "formation_energy_eV_per_atom": -0.658, "structure_is_from": "the Materials Project"}, {"formula": "Ce7O12", "space_group": "R-3", "share_of_atoms": 0.396, "formation_energy_eV_per_atom": -3.749, "structure_is_from": "the Materials Project"}, {"formula": "CeAs", "space_group": "Fm-3m", "share_of_atoms": 0.062, "formation_energy_eV_per_atom": -1.752, "structure_is_from": "the Materials Project"}, {"formula": "Cd", "share_of_atoms": 0.031}], "energy_above_that_mixture_meV_per_atom": -22}, "measured": ["Measured at an unlisted temperature: a = 4.185 Å and c = 9.159 Å (Charkin et al., Journal of Alloys and Compounds 292, 118, 1999; COD 1520935). The relaxed volume is 1.3% larger. In the measured cell, the relaxed fractional coordinates put every atom within 0.02 Å of its measured place.", "Measured: volume 20.05 Å³/atom (diffraction)."], "notes_on_the_results": {"notes": ["Through its 4 As and 4 O, Ce shares faces with 4 Ce, edges with 4 Ce and 4 Cd, and corners with 4 Ce and 8 Cd. Through its 4 As, Cd shares edges with 4 Ce and 4 Cd, and corners with 8 Ce and 4 Cd (Cd–As–Cd 99°).", "The relaxed crystal is itself among the listed phases, one from the Materials Project, and the Materials Project or the COD lists a sample in its space group.", "The magnetic order is undecided, since the states that were compared may fill their orbitals differently.", "In its magnetic order, a distortion strains the crystal by up to 0.2% and shifts atoms by up to 0.03 Å, which is averaged out in the structure that is given. Before that averaging, Ce has 4 O (1 at 2.36, 2 at 2.39 and 1 at 2.40 Å)."]}, "run_times": {"relaxation_and_ground_state": ["r²SCAN single point, 8 runs: from 10 s (8 atoms, 128 k-points, light settings) to 68 s (16 atoms, 64 k-points, spin-polarised, light settings) on 4 vCPUs (AMD EPYC), summing to 5.4 min.", "r²SCAN single point, 3 runs (spin-polarised): from 65 s (16 atoms, 64 k-points, light settings) to 2.8 min (16 atoms, 126 k-points) on 16 vCPUs (AMD EPYC), summing to 5.8 min.", "r²SCAN relaxation, 2 runs (spin-polarised): 62 s (8 atoms, 256 k-points, 6 steps) and 3.4 min (16 atoms, 72 k-points, 7 steps) on 16 vCPUs (AMD EPYC).", "r²SCAN single point with band energies, 2 runs (16 atoms, 126 k-points, spin-polarised): 2.8 min (bands at 28 k-points) and 3.6 min (bands at 127 k-points) on 16 vCPUs (AMD EPYC).", "Together these used 4.8 vCPU-hours."]}}